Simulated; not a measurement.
{"formula": "Rb3K2OsO6", "space_group": "C2/m", "property": "magnetic ground state among collinear orders", "method": {"name": "r²SCAN", "program": "dft", "known_error": "On insulators without a U in our tests, it told rightly whether a magnet has a net moment or is an antiferromagnet in 124 of 135, missed measured ordered moments by 0.4 μB on average, and gave an order to 9 of 22 that really have none. Its competing phases and elements may have used any of our builds. Put on one zero, their energies agreed within 0.13 meV per atom in nine of ten, but about one magnetic run in fifty ended in another state."}, "notes": ["The moments are spins alone, and a site's is that within a sphere whose radius is about 0.4 of its atom's shortest bond. That holds only a third to three quarters of a 4d or 5d ion's spin.", "A label such as O1 counts that element's sites, in the structure's order.", "The values with spin–orbit coupling rest on a further run, with no atom moved and the spins started along c. All the others leave it out.", "The magnetic orders were compared without spin–orbit coupling, which is strong on Os, and can change which is lowest."], "caution": "Some of these results are doubtful; see the notes after them.", "values": {"magnetic_order": "ferromagnetic", "kind_of_order_is_decided_in_this_method": false, "net_moment_μB_per_formula_unit": 1.0, "magnetisation_T": 0.055, "site_moments_μB": {"Os": 0.41, "O1": 0.08, "O2": [0.07, -0.02]}, "with_spin_orbit": {"sizes_of_spin_moments_μB": {"Os": 0.38}, "net_spin_moment_μB_per_formula_unit": 0.93}, "without_it_on_the_same_k_points": {"sizes_of_spin_moments_μB": {"Os": 0.41}, "net_spin_moment_μB_per_formula_unit": 1.0}, "list_of_orders_from_another_structure_or_filling": [{"order": "spins opposed in half of the Os–Os pairs at 6.35 Å and all at 6.42 Å", "energy_meV_per_magnetic_atom": -0.5}, {"order": "parallel spins", "energy_meV_per_magnetic_atom": 0}, {"order": "spins opposed in none of the Os–Os pairs at 6.35 Å and all at 6.42 Å", "energy_meV_per_magnetic_atom": 1.4}, {"order": "spins opposed in half of the Os–Os pairs at 6.35 Å and none at 6.42 Å", "energy_meV_per_magnetic_atom": 1.6}, {"order": "spins opposed in all of the Os–Os pairs at 6.35 Å and all at 6.42 Å", "energy_meV_per_magnetic_atom": 3.4}]}, "structure": {"cell": {"a": 6.408, "b": 10.975, "c": 6.424, "beta": 109.59}, "sites": [["Rb", "2a", 0, 0, 0], ["Rb", "4g", 0, 0.3285, 0], ["K", "4h", 0, 0.1656, 0.5], ["Os", "2d", 0, 0.5, 0.5], ["O", "4i", 0.3177, 0, 0.6857], ["O", "8j", 0.1828, 0.3777, 0.6803]], "relaxed_in": "r²SCAN", "starting_structure": "a calculated one from the Alexandria database"}, "ground_state": {"method": "r²SCAN", "program": "dft", "energy_above_hull_meV_per_atom": 0}, "notes_on_the_results": {"notes": ["By their coarse meshes of k-points, the list's energies can be several meV off.", "The runs in the list of orders had another structure, spin state or filling of the orbitals than the ground state, so their energies don't measure the coupling of its spins.", "The magnetic order is undecided, since an order that lay near or below parallel spins in rougher runs has no final run on this structure. The values are for the lowest that has one.", "This is the lowest state found from seven collinear starts. The list's distances and energies, per Os, are from rougher runs with fewer k-points, on the structure to which parallel spins first relaxed. With the two compared states relaxed and with the full k-points, the best other state (spins opposed in half of the pairs at 6.35 Å and none at 6.42 Å) lies 2.4 meV per Os higher. The list leaves out further states, from +5.7 up.", "Parallel spins gain 28 meV per Os by a distortion that changes the crystal's symmetry, to which an opposed order led.", "A distortion to a lower symmetry strains the crystal by up to 0.5% and shifts atoms by up to 0.04 Å, which is averaged out in the structure that is given. Before that averaging, Os has 6 O (2 at 1.87 and 4 at 1.93 Å).", "Another order, which lay 0.5 meV per Os below parallel spins in the rougher runs, has no final run on this state's structure. So their lead may be smaller.", "Without a U, the gap in r²SCAN of a compound with moments on an open d shell can be several times too narrow."]}}